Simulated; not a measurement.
{"formula": "Ba4SrSb3O12", "space_group": "Im-3m", "property": "electric field gradients and quadrupole couplings", "method": {"name": "r²SCAN", "program": "dft", "known_error": "In our tests on 74 crystals, 83 quadrupole couplings of various elements lay typically 10% from the measured ones, and within 25% four times in five, though small ones can be far off."}, "notes": ["The gradients are for atoms at rest. Vzz is the tensor's principal value of largest size. A coupling is the size of eQVzz/h, for the isotope's tabulated quadrupole moment Q (Stone, IAEA, INDC(NDS)-0833, 2021). A site's number counts its element's sites in the structure's order.", "Spin–orbit coupling is left out, which can move the gradients at and beside Sb. In our tests it moved some heavy elements' by next to nothing, and Bi's in Bi₂Se₃ by over half."], "caution": "Some of these results are doubtful; see the notes after them.", "values": {"sites": {"Ba": {"Vzz_1e21_V_per_m2": 3.45, "asymmetry": 0.0, "isotope": "137Ba", "quadrupole_coupling_size_MHz": 19.7, "highest_NQR_line_MHz": 9.86}, "Sr": {"Vzz_1e21_V_per_m2": 0.0}, "Sb": {"Vzz_1e21_V_per_m2": -28.4, "asymmetry": 0.0, "Vzz_axis": "along ⟨100⟩ (towards a neighbouring O)", "isotope": "121Sb", "quadrupole_coupling_size_MHz": 373, "highest_NQR_line_MHz": 112}, "O1": {"Vzz_1e21_V_per_m2": 12.1, "asymmetry": 0.0, "isotope": "17O", "quadrupole_coupling_size_MHz": 7.52, "highest_NQR_line_MHz": 2.25}, "O2": {"Vzz_1e21_V_per_m2": 7.53, "asymmetry": 0.0, "isotope": "17O", "quadrupole_coupling_size_MHz": 4.66, "highest_NQR_line_MHz": 1.4}}}, "structure": {"cell": {"a": 8.497}, "sites": [["Ba", "8c", 0.25, 0.25, 0.25], ["Sr", "2a", 0, 0, 0], ["Sb", "6b", 0, 0.5, 0.5], ["O", "12d", 0.25, 0, 0.5], ["O", "12e", 0.2731, 0, 0]], "relaxed_in": "r²SCAN", "starting_structure": "a calculated one from the Alexandria database"}, "ground_state": {"method": "r²SCAN", "program": "dft", "energy_above_hull_meV_per_atom": 66, "magnetic_order": "none"}, "notes_on_the_results": {"notes": ["Among the atoms of Sb, Vzz lies along 3 different directions.", "By Löwdin's projections, Sb's p orbital along the axis of Vzz holds 0.60 electrons, and the two across it 0.58 each on average. These counts move charge from anions to cations, so they compare only between sites with like neighbours, and to about 0.03 electron. In our tests an imbalance of under 0.2 electron followed the gradient poorly.", "At Ba, O1 and O2, a coarser mesh of k-points may change the gradient by up to a quarter, or by 0.04 × 10²¹ V/m² where it is small.", "The remaining notes are on the crystal's structure and ground state.", "The ground state's Fermi level lies about 1.2 eV above a gap of about 2.2 eV, with 1 electron between them for every 20 atoms.", "By the formula's charges, its Sb has a partly filled s shell, so in the real crystal those ions may split into two valences and open a gap. In our tests BaBiO₃, SrBiO₃ and BiO₂ were metals with one Bi site, but had gaps in lower forms with two."]}, "run_times": {"this_property": ["r²SCAN single point with electric field gradients (20 atoms, 9×9×9 k-mesh): 10 s on 16 vCPUs (Intel Xeon).", "r²SCAN single point with electric field gradients (20 atoms, 7×7×7 k-mesh): 19 s on 4 vCPUs (Intel Xeon).", "r²SCAN single point (20 atoms, 7×7×7 k-mesh): 29 s on 4 vCPUs (Intel Xeon).", "Together these used 5.9 vCPU-minutes."]}}